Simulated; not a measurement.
{"formula": "C5H5CoN2S2", "space_group": "P2_1/c", "property": "band gap", "method": {"name": "HSE06, without phonons or spin–orbit coupling, but for the values that name the coupling", "program": "dft", "known_error": ""}, "notes": ["If this gap lies between the filled and the empty d levels of Co, HSE06 may overstate it, since in pyrite it sets such levels over 1 eV farther apart than GW does (Zhang and Jiang, 2021, Front. Chem. 9, 747972).", "Coordinates of k are in the reciprocal axes of the conventional cell."], "structure": {"cell": {"a": 5.741, "b": 17.442, "c": 7.171, "beta": 105.09}, "sites": [["Co", "4e", 0.1826, 0.1327, 0.1324], ["C", "4e", 0.1931, 0.1672, 0.4096], ["C", "4e", 0.2743, 0.0901, 0.4039], ["C", "4e", 0.341, 0.2149, 0.3292], ["C", "4e", 0.479, 0.0908, 0.3255], ["C", "4e", 0.4824, 0.6679, 0.2244], ["N", "4e", 0.053, 0.5823, 0.7733], ["N", "4e", 0.1002, 0.6737, 0.4977], ["H", "4e", 0.0371, 0.1854, 0.4555], ["H", "4e", 0.1888, 0.0396, 0.4429], ["H", "4e", 0.3173, 0.2241, 0.8042], ["H", "4e", 0.3509, 0.6864, 0.2992], ["H", "4e", 0.4225, 0.5413, 0.203], ["S", "4e", 0.1928, 0.0638, 0.9012], ["S", "4e", 0.2172, 0.6456, 0.7075]], "relaxed_in": "r²SCAN+rVV10", "starting_structure": "a measured one from the Crystallography Open Database"}, "values": {"band_gap_eV": 2.86, "gap_type": "indirect", "valence_top_at": "zone-boundary point k = (0.5, 0, 0)", "conduction_bottom_at": "zone-boundary point k = (0.5, 0, −0.5)", "least_direct_gap_eV": 2.97, "least_direct_gap_at": "zone-boundary point k = (0.5, 0, −0.5)", "band_gap_with_spin_orbit_eV": 2.86}, "ground_state": {"method": "r²SCAN+rVV10", "program": "dft", "energy_above_hull_meV_per_atom": 399, "band_gap_eV": 1.73, "magnetic_order": "none"}, "notes_on_the_results": {"notes": ["Spin–orbit coupling doesn't change the gap in r²SCAN on this structure, and so is taken not to change HSE06's."]}, "run_times": {"this_property": ["HSE06 single point with band energies (60 atoms, 16 k-points, bands at 6 k-points): 62 s on 32 vCPUs (Intel Xeon).", "r²SCAN single point, 2 runs (60 atoms): 18 s (16 k-points) and 43 s (72 k-points) on 16 vCPUs (Intel Xeon).", "r²SCAN single point with band energies, 3 runs (60 atoms, 16 k-points): from 20 s (bands at 17 k-points) to 50 s (bands at 42 k-points) on 16 vCPUs (Intel Xeon), summing to 1.9 min.", "r²SCAN+SOC single point with band energies (60 atoms, 16 k-points, with a search for the band edges over many further k-points): 50 s on 16 vCPUs (Intel Xeon).", "Together these used 94 vCPU-minutes.", "Of these, the runs added for a study of the band edges with spin–orbit coupling (methods run: r²SCAN, r²SCAN+SOC) used 61 vCPU-minutes.", "A calculation may also rest on runs that weren't added for it."]}}